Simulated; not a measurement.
{"formula": "Sr2CuO2F2", "space_group": "I4/mmm", "property": "effective masses", "method": {"name": "r²SCAN without spin–orbit coupling or phonons, as the bare bands' conductivity masses, averaged over each edge's carriers at 300 K", "program": "The DFT code and BoltzTraP2 26.3.1", "known_error": "We have no test on magnets, whose masses depend strongly on the functional."}, "notes": ["A carrier's mass is the harmonic mean over directions.", "The distance to the next band is the least at one k-point, among the states within 0.1 eV of the edge.", "The moments are held in their order, which a real crystal may have lost at 300 K. Another order, even of nearly the same energy, can halve or double a heavy mass.", "Values are capped at 50 mₑ. A heavier mass is only rough, and the interpolation's noise can make it far too light.", "The remaining notes are on the crystal's structure and ground state.", "r²SCAN can choose the wrong magnetic order, or give one to a crystal that really has none."], "caution": "Some of these results are doubtful; see the notes after them.", "values": {"electron_mass_mₑ": 1.1, "electron_masses_by_direction_mₑ": {"in the ab plane": 0.71, "along c": "over 50"}, "electron_density_of_states_mass_mₑ": 2.8, "effective_density_of_conduction_states_at_300_K_per_cm3": 1.1e+20, "distance_to_the_next_conduction_band_of_its_spin_eV": 3.99, "hole_mass_mₑ": 0.52, "hole_masses_by_direction_mₑ": {"in the ab plane": 0.35, "along c": "over 50"}, "hole_density_of_states_mass_mₑ": 2.8, "effective_density_of_valence_states_at_300_K_per_cm3": 1.2e+20, "distance_to_the_next_valence_band_of_its_spin_eV": 1.24}, "structure": {"cell": {"a": 3.834, "c": 13.45}, "sites": [["Sr", "4e", 0, 0, 0.3734], ["Cu", "2a", 0, 0, 0], ["O", "4c", 0, 0.5, 0], ["F", "4e", 0, 0, 0.1895]], "relaxed_in": "r²SCAN", "starting_structure": "a calculated one from the Open Quantum Materials Database"}, "ground_state": {"method": "r²SCAN", "program": "dft", "energy_above_hull_meV_per_atom": 52, "magnetic_order": "antiferromagnetic"}, "notes_on_the_results": {"notes": ["Electrons: 0.71 mₑ in the ab plane and 4400 along c, with a harmonic mean of 1.06. Their density-of-states mass, with all bands and valleys, is 2.76 mₑ. At the edge's own wavevector, the next band of its spin lies 4.30 eV higher. Among the states within 0.1 eV of the edge, that vertical distance falls to about 3.99 eV.", "Holes: 0.35 mₑ in the ab plane and over 31000 along c, with a harmonic mean of 0.52. Their density-of-states mass, with all bands and valleys, is 2.77 mₑ. At the edge's own wavevector, the next band of its spin lies 1.40 eV lower. Among the states within 0.1 eV of the edge, that vertical distance falls to about 1.24 eV.", "The gap of these bands, 0.59 eV, is well under HSE06's, 2.92, but HSE06 can overstate the gaps of such compounds, so either may be the nearer.", "The magnetic cell is twice as large as the crystal's primitive cell. That folds the bands, so the next band can be the same one, brought from another wavevector.", "The remaining notes are on the crystal's structure and ground state.", "Another structure of this formula, one from the Materials Project in space group I4/mmm too but with its atoms arranged differently, lies 29 meV per atom below the crystal.", "Without a U, the gap in r²SCAN of a compound with moments on an open d shell can be several times too narrow."]}, "run_times": {"this_property": ["r²SCAN single point with band energies, 7 runs (14 atoms, 200 k-points, spin-polarised): from 9 s (bands at 2 k-points) to 23 s (bands at 320 k-points) on 16 vCPUs (AMD EPYC), summing to 2.1 min.", "BoltzTraP2, band interpolation and Boltzmann transport (14 atoms, 4 bands, 744 irreducible k-points): 21 s on 4 vCPUs (AMD EPYC).", "Together these used 35 vCPU-minutes."]}}